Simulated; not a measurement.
{"formula": "MnNi2Pt", "space_group": "P4/mmm", "property": "magnetocrystalline anisotropy and orbital moments", "method": {"name": "r²SCAN with spin–orbit coupling, in the projected form, by second variation, summed by tetrahedra", "program": "dft", "known_error": "On 20 ferromagnetic metals in our tests, given their measured structures and orders, it had the measured easy direction for 16 and the anisotropy constant within a factor of two for 10, but another order can reverse its sign. r²SCAN has no unique form for spins that can tilt. On 60 random magnets with small cells, in the DFT code but with smearing, older PAW data and coarser k-meshes, the spin–orbit part in its multicollinear form, which we trust less, differed from the projected form's by a median of 21%, and had the other sign for 6. In the projected form, second variation came within 10% of self-consistent runs for 56 of the 58 of those that had both."}, "notes": ["With so heavy an element, second variation can be a third off a self-consistent result.", "The anisotropy is for 0 K, and includes the dipolar energy. We haven't tested the orbital moments against measurements.", "The remaining notes are on the crystal's structure and ground state.", "r²SCAN can give a metal moments that are too large, or that the real one lacks, and can choose the wrong order."], "caution": "Some of these results are doubtful; see the notes after them.", "values": {"anisotropy_constant_MJ_per_m3": -0.32, "anisotropy_energy_meV_per_magnetic_atom": -0.034, "easy_plane_at_right_angles_to": "c", "direction_is_clear_of_the_k_point_error": false, "spin_magnetisation_T": 1.27, "orbital_moments_μB": {"spins along c": {"Mn": 0.026, "Ni": 0.045, "Pt": 0.03}, "spins along a": {"Mn": 0.016, "Ni": 0.023, "Pt": 0.068}}}, "structure": {"cell": {"a": 3.692, "c": 3.682}, "sites": [["Mn", "1a", 0, 0, 0], ["Ni", "2e", 0, 0.5, 0.5], ["Pt", "1c", 0.5, 0.5, 0]], "relaxed_in": "r²SCAN", "starting_structure": "a calculated one from the Open Quantum Materials Database"}, "ground_state": {"method": "r²SCAN", "program": "dft", "energy_above_hull_meV_per_atom": 22, "magnetic_order": "ferromagnetic"}, "notes_on_the_results": {"notes": ["Spin–orbit coupling is added to the collinear state by second variation. In r²SCAN the spin moments within atomic spheres are Mn 3.73, Ni 0.80, Pt 0.29 μB. The magnetic atoms are taken to be those of Mn and Ni.", "The spins come out lying in the plane at right angles to c. Along c they cost 0.0337 meV per magnetic atom more, so K = −0.322 MJ/m³, to within about 0.163 from the k-points and how they are summed. K is too near its error, so which direction is easier isn't settled.", "In meV per magnetic atom, the energy along a less that along c is made of −0.0292 from spin–orbit coupling in second variation with smearing, −0.0112 from removing the smearing and +0.0067 from the dipolar fields between the atoms (without a sample's shape). Half the change in each element's spin–orbit energy is Mn +0.0451, Ni −0.0502, Pt +0.0163. That splits what two elements cause together equally between them, and would add up to the first part if second order were exact. Here the shares add up to +0.0112, which is far from it, so they are at best a rough guide to which element causes the anisotropy.", "Orbital moments are means over a site's atoms, projected on orthogonalised (Löwdin) atomic orbitals, in second variation, and positive where parallel to the atom's spin.", "The anisotropy field 2|K|/M would be 0.64 T, but no field, magnetic hardness or energy product is given as a value, since K's sign isn't settled.", "The dipolar part is summed over the spin density of the run without spin–orbit coupling. It leaves out each atom's field on itself, taking an atom to be all the points that lie nearest to it.", "In its projected form, r²SCAN sees the spin density only along the direction that is being tested, so a tilt of the spins away from that direction has no exchange field.", "By the DFT code's own check, second variation's spin–orbit part may be off even in sign, through terms of higher order in the coupling or too coarse a k-mesh.", "The finest k-mesh has 18,522 points. The directions' energies are summed on it by tetrahedra, which have no smearing but converge more slowly with the k-mesh. The density, the spin and orbital moments and the elements' shares have a Gaussian smearing of 0.1 eV. The PAW data and the cutoff, of 627 eV, are the defaults of the DFT code."]}, "run_times": {"this_property": ["r²SCAN single point (4 atoms, 686 k-points, spin-polarised): 24 s on 4 vCPUs (Intel Xeon).", "NumPy and SciPy, dipolar sum over the spin density: 2 s on 4 vCPUs (Intel Xeon).", "r²SCAN single point with force-theorem magnetic anisotropy, continued from the converged state, 2 runs (4 atoms, 686 k-points, spin-polarised): 2.7 min (5,488-point k-mesh for the non-self-consistent bands) and 5.1 min (18,522-point k-mesh for the non-self-consistent bands) on 4 vCPUs (Intel Xeon).", "Together these used 33 vCPU-minutes."]}}